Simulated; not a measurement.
{"formula": "NbFeAs", "space_group": "Pnma", "property": "Bader charges", "method": {"name": "r²SCAN, with Bader's analysis of the density", "program": "our DFT code", "known_error": "In our tests on over 100 crystals, our DFT code's and VASP's mean charges of an element differed by 0.01 e in the median, and by about 0.3 e at most, in perchlorates, where our DFT code's match a calculation with all the electrons."}, "notes": ["A Bader charge is not an oxidation state: in a salt it's usually smaller, and in an alloy it also counts how the atoms share the space.", "Our own script averages the atoms' charges, and gives any maximum of the density on a bond between two like atoms of a non-metal or metalloid to those atoms.", "Electrons between the atoms, as in an electride, count as an atom's unless the density has a maximum there.", "The remaining notes are on the crystal's structure and ground state.", "r²SCAN puts the magnetic metals Cr, Fe and Co too low in energy beside many of their compounds, so one that has been made can seem unstable, most of all where that element is among its competing phases.", "r²SCAN can give a metal moments that are too large, or that the real one lacks, and can choose the wrong order."], "caution": "The crystal's structure or ground state is in some doubt; see the notes after the results.", "values": {"mean_charges_e": {"Nb": 1.04, "Fe": 0.21, "As": -1.24}, "mean_basin_volumes_Å3": {"Nb": 14.5, "Fe": 11.7, "As": 17.8}}, "structure": {"cell": {"a": 6.429, "b": 3.578, "c": 7.654}, "sites": [["Nb", "4c", 0.0412, 0.25, 0.1642], ["Fe", "4c", 0.1305, 0.25, 0.556], ["As", "4c", 0.2586, 0.25, 0.8618]], "relaxed_in": "r²SCAN", "starting_structure": "a calculated one from the Open Quantum Materials Database"}, "ground_state": {"method": "r²SCAN", "program": "our DFT code", "energy_above_hull_meV_per_atom": 135, "magnetic_order": "antiferromagnetic"}, "notes_on_the_results": {"notes": ["The remaining notes are on the crystal's structure and ground state.", "Another structure of this formula, one built by analogy with a form of NbFeSb, in space group F-43m, lies 56 meV per atom below the crystal.", "In its magnetic order, a distortion strains the crystal by up to 0.4% and shifts atoms by up to 0.02 Å, which is averaged out in the structure that is given."]}, "run_times": {"this_property": ["Our DFT code, r²SCAN single point with Bader charges (24 atoms, 240 k-points, spin-polarised): 3.5 min on 16 vCPUs (AMD EPYC)."]}}